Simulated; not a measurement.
{"formula": "Ba3Fe2TeO9", "space_group": "P6_3mc", "property": "piezoelectric response", "method": {"name": "r²SCAN+U (U = 2.5 eV on Fe), from the Berry phases and stresses of strained cells, the Born charges and the vibrations at Γ, at 0 K, with those charges from Berry phases, and with the electronic permittivity in HSE06, in its magnetic order", "program": "dft", "known_error": "In our tests of r²SCAN on three crystals like wurtzite, d₃₃ was 2 to 20% from the measured one, and a soft crystal's coefficients, or those whose electrons' and atoms' parts largely cancel, can be much further off; none of those tests was on a magnet."}, "notes": ["Perturbation theory here doesn't take r²SCAN with spin, so the electronic permittivity, on which k² and g rest in part, is HSE06's. In our tests HSE06's electronic permittivity was 5% below the measured one in MnO, and 7 to 25% below PBEsol+U's in four oxides.", "The coefficients are the independent ones of one domain, in Voigt's notation, with x along a and y in the plane of a and b. e is for a held strain, and d for a free crystal. Both change sign in the inverted crystal.", "The values leave out spin–orbit coupling.", "The remaining notes are on the crystal's structure and ground state.", "In our tests on oxides, the gap in r²SCAN with a U missed measured ones by 0.5 eV on average, and was about as often too wide as too narrow.", "r²SCAN+U can choose the wrong magnetic order, or give one to a crystal that really has none."], "values": {"largest_longitudinal_e_C_per_m2": 0.61, "largest_longitudinal_d_pC_per_N": 4.6, "largest_shear_d_pC_per_N": 10.3, "size_of_hydrostatic_d_pC_per_N": 3.1, "largest_longitudinal_g_mV_m_per_N": 23.1, "largest_thickness_coupling_k2_percent": 1.0, "largest_shear_thickness_coupling_k2_percent": 2.3, "largest_clamped_film_e31f_C_per_m2": 0.49, "largest_harvesting_figure_GPa": 1.2, "e_C_per_m2": {"e15": -0.46, "e31": -0.35, "e33": -0.45}, "d_pC_per_N": {"d15": -10.3, "d31": -0.9, "d33": -1.4}, "elastic_constants_GPa": {"C11": 212, "C12": 91.0, "C13": 61.7, "C33": 250, "C44": 44.4}}, "structure": {"cell": {"a": 5.783, "c": 14.256}, "sites": [["Ba", "2a", 0, 0, 0], ["Ba", "2b", "1/3", "2/3", 0.1522], ["Ba", "2b", "1/3", "2/3", 0.8367], ["Fe", "2a", 0, 0, 0.2383], ["Fe", "2b", "1/3", "2/3", 0.6057], ["Te", "2b", "1/3", "2/3", 0.4072], ["O", "6c", 0.1647, 0.8353, 0.668], ["O", "6c", 0.173, 0.827, 0.3327], ["O", "6c", 0.4844, 0.5156, 0.4927]], "relaxed_in": "r²SCAN+U (U = 2.5 eV on Fe)", "starting_structure": "a calculated one from the Materials Project"}, "ground_state": {"method": "r²SCAN+U", "program": "dft", "energy_above_hull_meV_per_atom": 0, "magnetic_order": "antiferromagnetic"}, "notes_on_the_results": {"notes": ["The longitudinal e is largest in size along any direction 44° from c, at −0.61 C/m². Of that, 0.00 comes from the electrons with the atoms held, and −0.61 from the atoms' shifts.", "A plate's most nearly longitudinal thickness vibration has a coupling k² of up to 1.0%, with the plate's normal along any direction 47° from c. Along it, the static permittivity with the cell held is 21.9, and the stiffness against stretching is 190 GPa. A shear thickness vibration's k² is up to 2.3%, with the normal along any direction normal to c. Its motion is along (x, y, z) = (0.00, 0.00, 1.00) if the normal lies along x, with an e of 0.46 C/m² in size and a stiffness at zero field of 44.4 GPa. The static permittivity along that normal is 22.5.", "In a film that its substrate holds in the plane, the transverse coefficient e₃₁,f, which is the charge on its faces for a stretch in the plane, is up to 0.49 C/m² in size, with the film's normal along any direction 64° from c. With that normal, e₃₁,f is +0.49 C/m² for a stretch along (x, y, z) = (−0.43, 0.00, 0.90) if the normal lies between x and z, against +0.03 for one across that. Of the +0.49, −0.01 comes from the electrons with the atoms held, and +0.50 from the atoms' shifts, to which the vibration at 277 cm⁻¹ (72% Fe and 24% O, by kinetic energy) gives +0.44. The harvesting figure e₃₁,f²/ε is up to 1.2 GPa, with the normal along any direction 64° from c, where the film's relative permittivity is 22.6.", "In size, the largest longitudinal d is 4.6 pC/N, along any direction 52° from c. The largest voltage coefficient g of a plate with electrodes on its faces, which is d over the free crystal's permittivity, both along its normal, is 23.1 mV m/N, along any direction 51° from c. The largest shear coefficient of any cut is 10.3 pC/N in size, with the field along any direction normal to c, and the shear in a plane that contains the field. The hydrostatic coefficient, which is the polarisation that an equal pressure on all sides gives, is 3.1 pC/N in size. For a field along the polar axis, in whichever sense gives the larger result, the least of the three principal strain coefficients is 0.9 pC/N, so the crystal swells in every direction.", "For comparison, the crystal was relaxed again and calculated wholly in PBEsol, with a U of 3.5 eV on Fe. Its volume there is 1.6% smaller. Its gap on the k-mesh is then 2.25 eV. That gives a largest longitudinal e of 0.53 C/m² and d of 4.3 pC/N. That relaxation, and any run in PBEsol with phonons or Berry phases, count in this record's times, but not in its values."]}, "run_times": {"this_property": ["r²SCAN+U finite-difference Γ-point phonons with their ground state (30 atoms, 50 k-points, spin-polarised): 12 min on 16 vCPUs (AMD EPYC).", "r²SCAN+U single point with Berry-phase polarisation, 30 runs (30 atoms, 50 k-points, spin-polarised): 15 to 33 s each on 16 vCPUs, summing to 12 min.", "HSE06 single point (30 atoms, 18 k-points, spin-polarised): 66 s on 16 vCPUs (AMD EPYC).", "HSE06 DFPT permittivity and Born charges with their ground state (30 atoms, 18 k-points, further k-points of its own for the field's response, spin-polarised): 7.0 min on 32 vCPUs (AMD EPYC).", "PBEsol+U single point, 2 runs (30 atoms, spin-polarised): 21 s (32 k-points) and 3.0 min (147 k-points) on 4 vCPUs (Intel Xeon).", "PBEsol+U relaxation (30 atoms, 32 k-points, spin-polarised, 8 steps): 72 s on 4 vCPUs (Intel Xeon 6975P-C).", "PBEsol+U single point with band energies (30 atoms, 147 k-points, bands at 52 k-points, spin-polarised): 1.9 min on 16 vCPUs (AMD EPYC).", "PBEsol+U single point with band energies (30 atoms, 147 k-points, bands at 16 k-points, spin-polarised): 91 s on 4 vCPUs (Intel Xeon 6975P-C).", "PBEsol+U DFPT Γ-point phonons, permittivity and Born charges with their ground state (30 atoms, 50 k-points, further k-points of its own for the field's response, spin-polarised): 4.5 min on 16 vCPUs (AMD EPYC).", "PBEsol+U single point with Berry-phase polarisation, 3 runs (30 atoms, 50 k-points, spin-polarised): 30 to 35 s each on 4 vCPUs (AMD EPYC), summing to 99 s.", "PBEsol+U single point with Berry-phase polarisation, 2 runs (30 atoms, 50 k-points, spin-polarised): 19 to 22 s each on 16 vCPUs (AMD EPYC).", "Together these used 13 vCPU-hours."]}}